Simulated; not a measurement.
{"formula": "CdSb2H4F16", "space_group": "P-1", "property": "spin–orbit splittings at the band edges", "method": {"name": "r²SCAN with spin–orbit coupling", "program": "dft", "known_error": "In our tests on 11 semiconductors with no atom heavier than tellurium, r²SCAN's split-off energies were typically 5% under the measured ones (in Carrier and Wei, arXiv:cond-mat/0403409), while its gaps are usually too narrow, and its spin splittings have had only one test against measurement (Sakano et al., arXiv:1205.3005)."}, "notes": ["The bands, and so the gap, were made self-consistent with spin–orbit coupling, with no atom moved.", "The crystal has an inversion, which with time reversal keeps every level twofold, so no band's spins are split.", "Coordinates of k are in the reciprocal axes of the conventional cell.", "The remaining notes are on the crystal's structure and ground state.", "The gap of a halide in r²SCAN+rVV10 is typically 25 to 35% too narrow, by our tests."], "structure": {"cell": {"a": 5.136, "b": 5.839, "c": 9.283, "alpha": 96.21, "beta": 93.19, "gamma": 91.55}, "sites": [["Cd", "1a", 0, 0, 0], ["Sb", "2i", 0.4499, 0.6887, 0.7345], ["H", "2i", 0.0359, 0.7656, 0.4676], ["H", "2i", 0.0974, 0.7827, 0.2501], ["F", "2i", 0.0481, 0.1894, 0.6189], ["F", "2i", 0.1701, 0.7767, 0.1546], ["F", "2i", 0.1317, 0.6798, 0.617], ["F", "2i", 0.2413, 0.2785, 0.1351], ["F", "2i", 0.2874, 0.5146, 0.8639], ["F", "2i", 0.3254, 0.957, 0.8502], ["F", "2i", 0.3934, 0.1105, 0.3801], ["F", "2i", 0.4187, 0.5717, 0.3681]], "relaxed_in": "r²SCAN+rVV10", "starting_structure": "a guess, made by putting other elements into another crystal's structure, and relaxing or resizing it with learned potentials"}, "values": {"r²SCAN_gap_without_the_coupling_eV": 5.49, "r²SCAN_gap_with_the_coupling_eV": 5.49, "valence_top_at": "zone-boundary point k = (0, 0, 0.5)", "conduction_bottom_at": "Γ", "valence_spin_splitting_meV": 0, "valence_spin_splitting_coefficient_α_eV_Å": 0, "conduction_spin_splitting_meV": 0, "conduction_spin_splitting_coefficient_α_eV_Å": 0}, "ground_state": {"method": "r²SCAN+rVV10", "program": "dft", "energy_above_hull_meV_per_atom": 0, "magnetic_order": "none"}, "notes_on_the_results": {"notes": ["Without the coupling, neither edge is a threefold level that lies clear of the other bands, so no split-off energy is given."]}, "run_times": {"this_property": ["r²SCAN single point (23 atoms, 36 k-points): 17 s on 4 vCPUs (Intel Xeon).", "r²SCAN single point (23 atoms, 150 k-points): 9 s on 16 vCPUs (AMD EPYC).", "r²SCAN single point with band energies, 2 runs (23 atoms, 36 k-points): 14 s (bands at 142 k-points) and 17 s (bands at 14 k-points) on 16 vCPUs.", "r²SCAN+SOC single point with band energies (23 atoms, 36 k-points, with a search for the band edges over many further k-points): 18 s on 16 vCPUs (AMD EPYC).", "Together these used 17 vCPU-minutes."]}}